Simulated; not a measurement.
{"conductor": "Al3Sc (L12)", "boundary": "Σ5 (310)[001] symmetric tilt boundary", "disorientation_deg": 36.9, "guest": "W in place of Al", "series": ["The resistance that guests add to the Σ5 (310)[001] symmetric tilt boundary of Al3Sc (L12)", "The resistance that W adds to conductors' grain boundaries"], "method": "Landauer transmission at zero bias between two semi-infinite perfect crystals, from plane-wave PAW DFT in our DFT code, in r²SCAN, PBEsol and LAK (the meta-GGA of Lebeda, Aschebrock and Kümmel), all on one structure. The junction's potential comes from a slab of 156 atoms, with about 15 Å or more of each crystal, k-points that span 38 Å or more, a Gaussian smearing of 0.1 eV and no search for lower electronic states. Each crystal's potential comes from a bulk run of its own. The plane waves fade out smoothly around 330 eV in r²SCAN, 330 eV in PBEsol and 570 eV in LAK. The conductance per area, G, is averaged over the electrons' energies at 300 K, with the atoms at rest, and is summed over 620 inequivalent k-points in r²SCAN, which the program refined. With G₁ and G₂ the perfect crystals' ballistic conductances, the specific resistance is 1/G − (1/G₁ + 1/G₂)/2, a formula that takes the arriving electrons' directions to be randomised. 1 fΩ m² is 10⁻¹⁵ Ω m². Those sizes and methods are of the cell with 1.89 guests per nm². The clean boundary has the same cutoffs, in its own repeat.", "structure_found_by": "The clean boundary is flat, ordered and at 0 K. 14,203 trials on interatomic potentials, ranked by the learned potential PET-MAD, proposed its forms, at the crystal's own composition. r²SCAN relaxed the best in a periodic bicrystal, whose boundaries are about 15 Å apart, and this is the lowest that ended soundly, or the simplest that ties with it. It was then set between two perfect crystals at r²SCAN's lattice, which were held at the offset of that bicrystal's grains, and r²SCAN relaxed the 21 Å between them again, in a slab with about 7 Å or more of each. At 0.95 guests per nm², a learned potential proposed the guest's sites, r²SCAN relaxed 8 of them, and the lowest sound one was taken. Each denser cell starts from that site in a smaller repeat, with no new search, so it needn't be the lowest form at its coverage, and whether it would form wasn't calculated. Every cell was relaxed as a bicrystal with guests at one of its two boundaries, whose grains could part and slide, and then between perfect crystals as the clean one was. The guests are an ordered array, and not a random one. The dilute guest had no moment over 0.1 μB, so no cell has spin.", "tests": "On 15 ordered grain boundaries in 11 conductors, 25 Å of each crystal in the slab changed the resistance by at most 0.5%. Relaxing a region about 10 Å thicker around each of those boundaries changed its resistance by at most 2%. As a second code, SIESTA with TBtrans repeated 200 of our smaller ordered boundaries in PBEsol, on the same structures and by the same formula. Of those, 95 had a guest, and 183 were drawn at random. It gave no result on 2 more. Our DFT code's whole resistance differed from SIESTA's by a median 1.3%, and by at most 20%. In seven null tests, in which the guest was the host's own atom in a shaken supercell, the resistance came within 1.5% of the clean boundary's, and our margin for a real change is twice that. Without the refined run, what the guests add in the main method moved by a median 0.2% of the clean boundary's resistance, and by at most 3%, in 51 cells of 19 cases. A null test at copper's coherent twin was then 3.6% off, so without that run the margin is 7% at a boundary that reflects under a tenth.", "lab_check": "We found no usable measurement of what a known amount of an impurity adds to a boundary's resistance. On elemental metals' clean boundaries this method missed its lab check, as in earlier studies, since real polycrystals resisted up to several times as much.", "the_dilute_site": {"about": "In r²SCAN, PBEsol and RPBE, on r²SCAN's structures, scaled to each method's lattice, at a fixed length and at 0 K. A negative energy favours the boundary over the guest's lowest such site in the bulk. In 20 tests, twice the area moved such an energy by about 0.04 eV on average (3 to 6% of the mean size), and by 0.2 eV at most. The lab check above isn't of these energies.", "sort": "in place of Al", "distance_from_the_boundary's_plane_A": 1.04, "segregation_energy_eV": {"r²SCAN": -1.5, "PBEsol": -1.41, "RPBE": -1.32}}, "by_coverage": [{"guests_per_nm2": 0.95, "guests'_spacing_along_their_rows_and_between_those_A": [8.2, 12.9], "doubts": ["Some of these results are doubtful; see the notes after them."], "results": {"r²SCAN": {"specific_resistance_fOhm_m2": 1.9, "conductance_per_fOhm_m2": 0.2759, "perfect_crystal's_ballistic_conductance_per_fOhm_m2": 0.579, "percent_of_channels_reflected": 52.3, "program's_estimate_of_the_k_sum's_error_in_the_conductance_percent": 0.7}, "PBEsol": {"specific_resistance_fOhm_m2": 1.87, "conductance_per_fOhm_m2": 0.2789, "perfect_crystal's_ballistic_conductance_per_fOhm_m2": 0.581, "percent_of_channels_reflected": 52.0, "program's_estimate_of_the_k_sum's_error_in_the_conductance_percent": 0.8}, "LAK": {"specific_resistance_fOhm_m2": 1.91, "conductance_per_fOhm_m2": 0.2743, "perfect_crystal's_ballistic_conductance_per_fOhm_m2": 0.577, "percent_of_channels_reflected": 52.5, "program's_estimate_of_the_k_sum's_error_in_the_conductance_percent": 0.7}}, "clean_boundary's_specific_resistance_fOhm_m2": {"r²SCAN": 1.79, "PBEsol": 1.76, "LAK": 1.81}, "added_resistance_fOhm_m2": {"r²SCAN": 0.11, "PBEsol": 0.11, "LAK": 0.1}, "added_as_percent_of_the_clean": {"r²SCAN": 6, "PBEsol": 6, "LAK": 6}, "agreement": "All 3 methods with a value have it raise the resistance, by 6%.", "in_r²SCAN": {"guest's_neighbours_within_1.25_times_its_shortest_bonds_A": {"Al": [2.58, 2.63, 2.63, 2.67, 2.69, 2.7, 2.7, 2.72], "Sc": [3.06, 3.06]}, "widening_over_the_clean_boundary_A": -0.01, "grains'_slide_from_the_start_A": 0.01, "largest_change_in_a_distance_under_3.5_A_from_the_start_A": 0.01, "guest's_Bader_charge_e": "left out, as the program doubted its basins"}, "notes_on_the_results": {"doubts": ["In r²SCAN and PBEsol and LAK this cell or the clean one lacks the second, refined self-consistent run, so their difference is less sure."]}}, {"guests_per_nm2": 1.89, "guests'_spacing_along_their_rows_and_between_those_A": [4.1, 12.9], "doubts": ["Some of these results are doubtful; see the notes after them."], "results": {"r²SCAN": {"specific_resistance_fOhm_m2": 1.76, "conductance_per_fOhm_m2": 0.2865, "perfect_crystal's_ballistic_conductance_per_fOhm_m2": 0.579, "percent_of_channels_reflected": 50.5, "program's_estimate_of_the_k_sum's_error_in_the_conductance_percent": 0.6}, "PBEsol": {"specific_resistance_fOhm_m2": 1.72, "conductance_per_fOhm_m2": 0.2907, "perfect_crystal's_ballistic_conductance_per_fOhm_m2": 0.581, "percent_of_channels_reflected": 50.0, "program's_estimate_of_the_k_sum's_error_in_the_conductance_percent": 0.6}, "LAK": {"specific_resistance_fOhm_m2": 1.78, "conductance_per_fOhm_m2": 0.2843, "perfect_crystal's_ballistic_conductance_per_fOhm_m2": 0.577, "percent_of_channels_reflected": 50.7, "program's_estimate_of_the_k_sum's_error_in_the_conductance_percent": 0.6}}, "clean_boundary's_specific_resistance_fOhm_m2": {"r²SCAN": 1.79, "PBEsol": 1.76, "LAK": 1.81}, "added_resistance_fOhm_m2": {"r²SCAN": -0.03, "PBEsol": -0.04, "LAK": -0.02}, "added_as_percent_of_the_clean": {"r²SCAN": -2, "PBEsol": -2, "LAK": -1}, "agreement": "The change is within our margin of 3% in every method.", "in_r²SCAN": {"guest's_neighbours_within_1.25_times_its_shortest_bonds_A": {"Al": [2.6, 2.65, 2.65, 2.67, 2.7, 2.72, 2.72, 2.74], "Sc": [3.06, 3.06]}, "widening_over_the_clean_boundary_A": 0.01, "grains'_slide_from_the_start_A": 0.01, "largest_change_in_a_distance_under_3.5_A_from_the_start_A": 0.08, "guest's_Bader_charge_e": "left out, as the program doubted its basins"}, "notes_on_the_results": {"doubts": ["In r²SCAN and PBEsol and LAK this cell or the clean one lacks the second, refined self-consistent run, so their difference is less sure."]}}], "the_boundary": {"about": "In r²SCAN, for the clean boundary in the periodic bicrystal. A bond joins unlike atoms within 3.61 Å. An atom is disturbed if its neighbours lie, as a root mean square, over a tenth of the shortest bond from their places in either grain.", "lattice_constants_A": [4.087, 4.087, 4.087], "energy_J_m2": 0.948, "excess_volume_A3_per_A2": 0.36, "repeat's_area_A2": 52.8, "the_boundary's_plane_is": "no mirror or glide plane", "disturbed_atoms_per_nm2": 36.0, "net_bonds_missing_per_nm2": 7.6, "shortest_distances_A": {"bicrystal": {"Al–Al": 2.54, "Al–Sc": 2.85, "Sc–Sc": 3.39}, "bulk": {"Al–Al": 2.89, "Al–Sc": 2.89, "Sc–Sc": 4.09}}}, "structure_at_1.89_guests_per_nm2": {"guest's_place_among_the_atoms_between_counted_from_0": 33, "repeat_in_the_plane_A": [[4.0866, 0.0, 0.0], [0.0, 12.923, 0.0]], "lower_crystal": {"fills_the_heights_below_A": 4.197, "vectors_A": [[4.0866, 0.0, 0.0], [0.0, 12.923, 0.0], [0.0, -3.8769, 1.2923]], "atoms_A": [["Sc", 3.065, 3.498, 4.52], ["Al", 5.108, 1.56, 5.167], ["Al", 5.108, 4.145, 6.459], ["Al", 3.065, 2.206, 7.105]]}, "atoms_between_A": [["Al", 3.065, 9.96, 4.523], ["Sc", 3.065, 3.505, 4.527], ["Al", 1.022, 8.025, 5.176], ["Al", 1.022, 1.564, 5.173], ["Al", 3.065, 6.088, 5.825], ["Sc", 3.065, 12.551, 5.815], ["Al", 1.022, 4.157, 6.472], ["Al", 1.022, 10.607, 6.461], ["Al", 3.065, 2.218, 7.106], ["Sc", 3.065, 8.666, 7.126], ["Al", 1.022, 0.273, 7.744], ["Al", 1.022, 6.734, 7.762], ["Al", 3.065, 11.256, 8.39], ["Sc", 3.065, 4.8, 8.422], ["Al", 1.022, 9.305, 9.059], ["Al", 1.022, 2.858, 9.07], ["Sc", 3.065, 0.912, 9.661], ["Al", 3.065, 7.373, 9.756], ["Al", 1.022, 11.914, 10.359], ["Al", 1.022, 5.478, 10.366], ["Sc", 3.065, 9.961, 10.931], ["Al", 3.065, 3.445, 11.012], ["Al", 1.022, 1.497, 11.66], ["Al", 1.022, 8.075, 11.771], ["Al", 3.065, 12.497, 12.292], ["Sc", 3.065, 6.031, 12.365], ["Al", 1.022, 4.037, 12.685], ["Al", 1.021, 10.648, 12.913], ["Sc", 3.065, 2.23, 13.787], ["Al", 1.022, 0.132, 14.076], ["Al", 1.022, 6.767, 14.2], ["Sc", 3.065, 8.995, 14.208], ["Al", 1.022, 4.208, 15.225], ["W", 1.022, 10.787, 15.611], ["Al", 3.065, 12.571, 15.76], ["Al", 3.065, 6.24, 15.763], ["Al", 1.022, 8.246, 16.427], ["Sc", 1.022, 1.615, 16.5], ["Al", 3.065, 3.603, 17.003], ["Al", 3.065, 10.077, 17.139], ["Sc", 1.022, 5.587, 17.754], ["Al", 1.022, 12.038, 17.89], ["Al", 3.065, 7.528, 18.38], ["Al", 3.065, 1.038, 18.438], ["Al", 1.022, 2.989, 19.032], ["Sc", 1.022, 9.441, 19.087], ["Al", 3.065, 4.929, 19.676], ["Al", 3.065, 11.391, 19.768], ["Al", 1.022, 6.869, 20.36], ["Sc", 1.022, 0.413, 20.395], ["Al", 3.065, 2.345, 20.998], ["Al", 3.065, 8.79, 21.031], ["Sc", 1.022, 4.28, 21.631], ["Al", 1.022, 10.734, 21.686], ["Al", 3.065, 12.679, 22.325], ["Al", 3.065, 6.211, 22.296], ["Al", 1.022, 1.701, 22.96], ["Sc", 1.022, 8.145, 22.968], ["Al", 3.065, 3.631, 23.597], ["Al", 3.065, 10.086, 23.618], ["Al", 1.022, 5.556, 24.245], ["Sc", 1.022, 12.03, 24.263], ["Al", 3.065, 7.491, 24.901], ["Al", 3.065, 1.044, 24.902]], "upper_crystal": {"fills_the_heights_above_A": 25.231, "vectors_A": [[-4.0866, 0.0, 0.0], [0.0, -12.923, 0.0], [0.0, 3.8769, 1.2923]], "atoms_A": [["Sc", 1.022, 9.436, 19.092], ["Al", -1.022, 11.374, 19.738], ["Al", -1.022, 8.789, 21.031], ["Al", 1.022, 10.728, 21.677]]}}, "run_times": ["r²SCAN relaxation between two leads, in our DFT code (108 atoms): 12 s on one H200.", "r²SCAN relaxation of a bicrystal and its third vector, in our DFT code, 4 runs (88 to 176 atoms): 22 to 108 s each on 32 vCPUs (AMD EPYC, Intel Xeon).", "r²SCAN relaxation between two leads, in our DFT code, 2 runs (108 to 216 atoms): 55 to 160 s each on 32 vCPUs (AMD EPYC).", "r²SCAN transmission in our DFT code (312 atoms): 210 s on one H100.", "PBEsol transmission in our DFT code, 2 runs (156 to 312 atoms): 63 to 196 s each on one H100.", "LAK transmission in our DFT code, 2 runs (156 to 312 atoms): 126 to 414 s each on one H100.", "r²SCAN transmission in our DFT code, 2 runs (156 atoms): 967 to 1,113 s each on 32 vCPUs (AMD EPYC, AMD EPYC 9755).", "PBEsol transmission in our DFT code (156 atoms): 3,594 s on 32 vCPUs (Intel Xeon).", "LAK transmission in our DFT code (156 atoms): 2,079 s on 32 vCPUs (AMD EPYC)."]}